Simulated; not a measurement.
{"material": "amorphous SiO₂/largely crystalline HfO₂ with an oxide layer of 75% Be and 25% In", "family": "dipole layers between amorphous silica and largely crystalline hafnia", "design": {"dopant": "In", "codopant": "Be", "share": 75}, "added_cations_1e14_per_cm2": {"Be": 5.44, "In": 1.81}, "method": "Learned potentials made this structure. NEP89 quenched the two films, and PET-MAD relaxed them, and then, with every mass set to 25 u, melted the middle of the stack at 5000 K, held it at 3200 K for 4.5 ps, cooled it to 1400 K in 9 ps and then to 100 K, and relaxed it. r²SCAN at 500 eV (PAW, Γ point, dipole correction) then relaxed it for up to 12 steps, towards 0.12 eV/Å. Atoms tagged 0 stayed where the potentials put them, and those tagged 2 moved as one body. The undoped stacks' and crystalline oxides' values were calculated beforehand in the DFT code, with the same PAW files. A threshold shift is the vacuum step of a blank, which is the same stack with a layer of HfO₂, less this stack's.", "check_against_measurements": "This method missed its check: for six elements, differences between mean shifts were 0.32 V off, where 0.25 was allowed and predicting no change gives 0.44. That supports a large change's direction, and not its size. The other quantities are unchecked. No measured shift was compared for Be. No measured shift was compared for In.", "limits": "There is no silicon channel, gate metal or fixed charge, and the layer was put at the interface by hand. The potentials have no explicit long-range electrostatics. PET-MAD's energies favour large dipoles more than r²SCAN's do, so it probably exaggerates differences between layers. The slab's free faces can set its gap. The melt's height is fixed by an assumed volume for each oxide, which the added thickness mostly repeats.", "note": "This is one small glass. Its step scatters from glass to glass by 0.6 to 1.2 V, depending on the layer, so only the mean of many is a prediction. A state's shares are as the DFT code divides it among the atoms, and another division would give other shares.", "zero_of_the_shifts": "The blank only adds HfO₂ to HfO₂, which should shift nothing, yet its vacuum step lies 0.26 ± 0.05 V from that of the stack with no layer, for an unknown cause. So the zero of these shifts is unsure by about that much, and those from the blank were mostly more negative than the measured ones.", "threshold_shift_of_all_cells_V": {"mean": 0.143, "standard_error": 0.076, "cells": 128, "mean_from_the_stack_with_no_layer": 0.407}, "r2SCAN": {"vacuum_step_hafnia_less_silica_eV": -1.381, "slab_gap_eV": 3.364, "highest_filled_state_shares": {"O": 0.93, "Si": 0.01, "Hf": 0.0, "Be": 0.04, "In": 0.02}, "lowest_empty_state_shares": {"O": 0.53, "Si": 0.02, "Hf": 0.12, "Be": 0.02, "In": 0.31}, "threshold_shift_V": -0.203, "largest_force_left_eV_per_angstrom": 0.09, "dopants": {"Be": {"effective_coordination_number": 2.89, "oxygen_bond_angstrom": 1.551, "share_of_its_oxygens_on_Si": 0.75, "share_of_its_oxygens_on_Hf": 0.25}, "In": {"effective_coordination_number": 4.61, "oxygen_bond_angstrom": 2.142, "share_of_its_oxygens_on_Si": 0.44, "share_of_its_oxygens_on_Hf": 0.56}}, "Si_O_Si_bridges": 40, "oxygens_on_one_Si": 16, "O_O_bonds": 0}, "structure_from_the_learned_potentials": {"cell_angstrom": [10.5, 10.5, 28.0], "elements": "O O Si O O O O Si O O O Si O O O Si O Si Si O O O O O O O Si O Si Si O O O Si O O Si O Si O Si O O O O Si O O Si O Si O O O O Si O O Si O O Si Si O O Si Si O Si Si O O O Hf O Hf O Hf Hf Hf Hf Hf O O O O O Hf O O O O O O O Hf O Hf O Hf O Hf O O Hf O Hf O Hf O O O Hf O O O O Hf O O O O O Hf O Hf Hf O O O Hf O Hf O O O O Hf O Hf O O O O Be Be In O Be Be Be O O O In Be O O O O O", "tags": "01110110011110011111010011011001010100000110011000001100011110110000110111122212122222121112121122212221112212111122212212121121121111112222212111111111111111111", "positions_angstrom": [[8.967, 6.445, 8.339], [9.776, 0.338, 12.877], [2.54, 2.552, 11.705], [6.107, 4.901, 10.765], [9.405, 0.626, 8.225], [6.131, 7.744, 13.164], [9.345, 4.931, 10.51], [9.169, 3.607, 6.47], [5.308, 5.463, 5.512], [4.339, 3.766, 15.123], [6.861, 5.112, 14.791], [7.457, 8.464, 13.76], [4.493, 5.826, 13.577], [7.286, 8.563, 8.103], [1.901, 3.538, 7.752], [0.499, 2.164, 16.364], [8.336, 0.024, 10.745], [2.05, 4.342, 9.149], [9.51, 10.337, 9.652], [3.129, 9.249, 9.858], [4.008, 9.13, 7.592], [3.62, 4.798, 9.36], [6.119, 5.39, 7.944], [0.86, 5.498, 9.013], [3.817, 7.904, 12.108], [9.882, 2.546, 11.305], [3.455, 10.267, 8.587], [7.832, 3.614, 12.263], [4.331, 8.522, 10.692], [6.698, 5.622, 6.392], [3.082, 10.198, 5.43], [0.379, 0.329, 10.401], [2.336, 0.606, 7.764], [0.1, 1.184, 11.745], [7.866, 4.524, 6.045], [1.475, 1.603, 12.445], [9.377, 0.523, 6.598], [7.292, 7.122, 6.036], [1.704, 3.716, 6.15], [3.676, 7.601, 5.296], [1.979, 0.696, 6.169], [4.976, 7.092, 9.851], [8.823, 7.892, 13.173], [3.804, 6.419, 7.476], [4.608, 0.813, 9.11], [5.453, 4.642, 14.295], [6.143, 2.091, 10.913], [8.884, 2.026, 6.146], [8.414, 7.812, 9.014], [9.402, 3.874, 8.055], [4.685, 5.792, 8.667], [0.396, 0.261, 6.021], [1.89, 3.382, 10.457], [3.077, 3.542, 12.868], [2.661, 4.949, 5.587], [9.754, 5.168, 8.96], [0.123, 4.007, 5.788], [9.95, 4.542, 13.196], [6.364, 3.558, 11.608], [5.534, 3.548, 13.038], [7.615, 7.315, 10.324], [7.172, 8.71, 6.469], [9.35, 3.979, 11.809], [3.709, 1.539, 11.325], [8.358, 9.813, 6.1], [4.127, 9.036, 5.975], [3.829, 6.07, 5.893], [2.122, 2.226, 5.593], [4.57, 7.531, 13.517], [5.035, 0.915, 10.666], [5.762, 9.239, 5.803], [9.68, 8.77, 9.259], [10.153, 6.789, 15.451], [7.147, 3.25, 17.326], [0.268, 3.63, 15.663], [3.831, 9.492, 21.169], [0.329, 5.611, 22.649], [2.078, 1.655, 22.272], [3.741, 8.299, 16.908], [7.326, 4.248, 21.179], [5.541, 5.962, 18.599], [2.079, 6.908, 22.277], [9.069, 5.658, 20.697], [7.331, 8.056, 22.704], [9.067, 0.407, 20.686], [0.329, 8.054, 22.699], [3.889, 9.725, 18.855], [0.328, 4.245, 21.174], [7.391, 1.688, 18.576], [0.143, 9.05, 14.764], [7.33, 10.099, 13.453], [5.582, 8.378, 20.888], [5.517, 7.329, 17.081], [2.078, 5.657, 20.693], [0.348, 4.567, 19.088], [0.393, 8.468, 16.708], [7.326, 2.803, 22.701], [7.328, 9.494, 21.169], [9.075, 3.132, 20.885], [9.112, 5.589, 18.567], [9.078, 8.378, 20.885], [0.328, 9.493, 21.17], [7.323, 0.361, 22.643], [5.534, 4.515, 17.264], [7.179, 8.501, 17.253], [2.085, 9.63, 16.988], [9.074, 1.657, 22.271], [5.577, 3.131, 20.887], [2.235, 0.458, 18.53], [5.58, 5.66, 20.695], [3.815, 1.778, 18.801], [7.659, 2.345, 15.513], [1.153, 5.483, 15.409], [9.103, 9.403, 17.22], [3.83, 0.358, 22.642], [2.08, 3.128, 20.882], [0.329, 2.801, 22.694], [9.06, 0.403, 18.587], [5.576, 0.408, 20.683], [3.829, 8.052, 22.699], [7.334, 4.44, 19.104], [2.079, 8.378, 20.885], [7.52, 6.93, 18.51], [5.58, 6.907, 22.282], [5.71, 9.956, 16.786], [3.804, 3.285, 17.333], [5.577, 1.654, 22.272], [4.531, 1.25, 14.05], [3.752, 4.492, 19.048], [0.321, 0.36, 22.642], [5.548, 0.634, 18.511], [4.045, 8.166, 14.879], [1.975, 5.852, 18.544], [7.216, 9.723, 19.01], [10.016, 1.865, 17.649], [0.409, 10.024, 19.043], [7.326, 5.611, 22.659], [9.078, 6.908, 22.281], [3.826, 2.8, 22.701], [3.829, 4.244, 21.176], [2.076, 0.405, 20.689], [2.33, 4.686, 16.93], [3.829, 5.61, 22.651], [3.657, 7.021, 18.612], [3.081, 5.039, 13.257], [9.88, 7.806, 14.253], [8.69, 4.057, 14.749], [7.5, 8.309, 15.353], [6.477, 6.394, 10.519], [8.364, 10.413, 12.269], [4.212, 2.695, 13.845], [2.059, 7.112, 16.567], [1.959, 5.833, 13.753], [2.014, 2.003, 17.058], [6.2, 0.838, 15.015], [10.424, 10.498, 14.305], [0.127, 6.984, 18.213], [0.241, 1.065, 15.27], [5.438, 2.012, 16.95], [8.64, 4.59, 16.888], [5.319, 9.818, 11.045]]}, "structure_after_r2SCAN": {"cell_angstrom": [10.5, 10.5, 28.0], "elements": "O O Si O O O O Si O O O Si O O O Si O Si Si O O O O O O O Si O Si Si O O O Si O O Si O Si O Si O O O O Si O O Si O Si O O O O Si O O Si O O Si Si O O Si Si O Si Si O O O Hf O Hf O Hf Hf Hf Hf Hf O O O O O Hf O O O O O O O Hf O Hf O Hf O Hf O O Hf O Hf O Hf O O O Hf O O O O Hf O O O O O Hf O Hf Hf O O O Hf O Hf O O O O Hf O Hf O O O O Be Be In O Be Be Be O O O In Be O O O O O", "tags": "01110110011110011111010011011001010100000110011000001100011110110000110111122212122222121112121122212221112212111122212212121121121111112222212111111111111111111", "positions_angstrom": [[8.967, 6.445, 8.339], [9.721, 0.477, 12.844], [2.546, 2.546, 11.676], [6.135, 4.899, 10.745], [9.405, 0.626, 8.225], [6.136, 7.775, 13.027], [9.298, 4.971, 10.489], [9.169, 3.607, 6.47], [5.308, 5.463, 5.512], [4.332, 3.842, 15.039], [6.865, 5.192, 14.665], [7.434, 8.543, 13.636], [4.51, 5.851, 13.458], [7.286, 8.563, 8.103], [1.901, 3.538, 7.752], [0.474, 2.291, 16.276], [8.323, 0.052, 10.706], [2.051, 4.346, 9.139], [9.509, 10.335, 9.64], [3.111, 9.25, 9.844], [4.008, 9.13, 7.592], [3.617, 4.805, 9.363], [6.119, 5.39, 7.944], [0.86, 5.498, 9.013], [3.776, 7.907, 12.045], [9.926, 2.602, 11.2], [3.455, 10.267, 8.587], [7.856, 3.558, 12.227], [4.327, 8.521, 10.65], [6.698, 5.622, 6.392], [3.082, 10.198, 5.43], [0.378, 0.32, 10.396], [2.336, 0.606, 7.764], [0.096, 1.235, 11.694], [7.866, 4.524, 6.045], [1.462, 1.629, 12.425], [9.377, 0.523, 6.598], [7.292, 7.122, 6.036], [1.704, 3.716, 6.15], [3.676, 7.601, 5.296], [1.979, 0.696, 6.169], [4.982, 7.094, 9.833], [8.82, 8.063, 13.014], [3.804, 6.419, 7.476], [4.608, 0.813, 9.11], [5.463, 4.685, 14.204], [6.139, 2.081, 10.89], [8.884, 2.026, 6.146], [8.414, 7.812, 9.014], [9.402, 3.874, 8.055], [4.685, 5.792, 8.667], [0.396, 0.261, 6.021], [1.9, 3.359, 10.422], [3.093, 3.57, 12.799], [2.661, 4.949, 5.587], [9.754, 5.168, 8.96], [0.123, 4.007, 5.788], [9.95, 4.609, 13.114], [6.384, 3.546, 11.572], [5.549, 3.545, 12.994], [7.614, 7.326, 10.32], [7.172, 8.71, 6.469], [9.351, 3.994, 11.756], [3.702, 1.514, 11.319], [8.358, 9.813, 6.1], [4.127, 9.036, 5.975], [3.829, 6.07, 5.893], [2.122, 2.226, 5.593], [4.584, 7.548, 13.416], [5.034, 0.902, 10.659], [5.762, 9.239, 5.803], [9.68, 8.768, 9.259], [10.148, 6.908, 15.267], [7.146, 3.363, 17.222], [0.282, 3.738, 15.539], [3.835, 9.639, 21.028], [0.334, 5.758, 22.508], [2.082, 1.802, 22.132], [3.73, 8.404, 16.783], [7.33, 4.395, 21.038], [5.552, 6.088, 18.462], [2.083, 7.054, 22.136], [9.073, 5.805, 20.557], [7.335, 8.203, 22.563], [9.071, 0.554, 20.545], [0.333, 8.2, 22.559], [3.901, 9.849, 18.728], [0.333, 4.392, 21.034], [7.381, 1.807, 18.474], [0.182, 9.162, 14.596], [7.264, 10.181, 13.366], [5.586, 8.524, 20.748], [5.52, 7.471, 16.986], [2.082, 5.804, 20.553], [0.355, 4.7, 18.949], [0.402, 8.604, 16.54], [7.33, 2.95, 22.561], [7.332, 9.641, 21.029], [9.079, 3.278, 20.745], [9.119, 5.716, 18.423], [9.082, 8.524, 20.745], [0.332, 9.64, 21.03], [7.327, 0.508, 22.503], [5.536, 4.641, 17.139], [7.192, 8.619, 17.113], [2.095, 9.747, 16.863], [9.078, 1.804, 22.131], [5.581, 3.278, 20.747], [2.244, 0.575, 18.402], [5.584, 5.807, 20.555], [3.818, 1.895, 18.676], [7.651, 2.44, 15.403], [1.147, 5.603, 15.264], [9.11, 9.535, 17.059], [3.834, 0.505, 22.502], [2.084, 3.275, 20.742], [0.333, 2.948, 22.554], [9.052, 0.522, 18.447], [5.58, 0.555, 20.543], [3.833, 8.199, 22.559], [7.336, 4.571, 18.967], [2.083, 8.525, 20.744], [7.538, 7.054, 18.365], [5.584, 7.054, 22.141], [5.745, 10.083, 16.651], [3.794, 3.407, 17.221], [5.581, 1.801, 22.132], [4.45, 1.291, 14.053], [3.748, 4.623, 18.914], [0.325, 0.507, 22.501], [5.552, 0.753, 18.384], [4.082, 8.201, 14.772], [1.971, 5.974, 18.397], [7.228, 9.842, 18.874], [9.938, 2.036, 17.524], [0.404, 10.171, 18.901], [7.33, 5.758, 22.519], [9.082, 7.055, 22.141], [3.83, 2.947, 22.561], [3.833, 4.391, 21.036], [2.08, 0.552, 20.549], [2.337, 4.812, 16.787], [3.833, 5.757, 22.51], [3.644, 7.144, 18.47], [3.099, 5.076, 13.144], [9.882, 7.938, 14.087], [8.69, 4.142, 14.664], [7.498, 8.336, 15.22], [6.49, 6.399, 10.523], [8.342, 10.481, 12.227], [4.193, 2.735, 13.801], [2.052, 7.232, 16.406], [1.981, 5.886, 13.617], [1.974, 2.142, 16.991], [6.19, 0.944, 14.911], [10.436, 10.623, 14.218], [0.122, 7.098, 18.032], [0.257, 1.146, 15.224], [5.445, 2.142, 16.845], [8.64, 4.707, 16.758], [5.318, 9.806, 11.02]]}, "run_times": ["melt and quench of 2 cells with the learned potential PET-MAD, 64 runs (161 atoms): 4,097 to 6,039 s each on 4 vCPUs (AMD EPYC).", "r²SCAN relaxation, 128 runs (161 atoms): 120 to 942 s each on 16 vCPUs (AMD EPYC, Intel Xeon).", "HSE06 single point, 4 runs (161 atoms): 430 to 622 s each on 16 vCPUs (AMD EPYC)."]}